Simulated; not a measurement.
{"formula": "CrTeCl", "space_group": "P3m1", "property": "orbital make-up of the electronic states", "method": {"name": "r²SCAN+rVV10, with Löwdin's projections of the states", "program": "our DFT code", "known_error": "In our tests on 61 crystals, our DFT code and VASP agreed within 0.05 eV on a centre and 1 point on a share nine times in ten, but another choice of orbitals often changes a share by 10 to 60% of itself, and typically moves a centre by 0.1 eV, or by 0.3 for an early metal's d and 0.7 for a metal's p."}, "notes": ["Our DFT code projects the states on free atoms' orbitals, made orthogonal by Löwdin's method, and our own script averages over energy, so counts and shares are approximate.", "A shell's centre is the mean energy of the middle 80% of its filled states, over all its element's atoms, and its marks are the means around their 10% and 90% points. Its count includes its share of the bonds, so a formally empty shell has one too.", "Energies are from the valence-band top, and states are counted down to −17 eV. A shell may have gaps between its marks, so its centre is a mean and needn't be a level. Weight in a distant band can pull a mark far out, and the centre too.", "The shares of the highest filled and the lowest empty state are means over any states that are degenerate with them. Those within 0.3 eV can differ, since a flatter band nearby can outweigh that state.", "The rest of the states lies in shells that aren't named, such as most elements' outer s, or in no orbital, as between the atoms. Most metals' empty p shells aren't projected on, so their neighbours' counts and shares take in part of that weight.", "These states are calculated without spin–orbit coupling, which would split Te 5p.", "The remaining notes are on the crystal's structure and ground state.", "Without a U, the gap in r²SCAN+rVV10 of a compound with moments on an open d shell can be several times too narrow.", "With spin–orbit coupling a gap in r²SCAN+rVV10 is usually too narrow, so it needn't be nearer the real one than the gap without.", "r²SCAN+rVV10 can choose the wrong magnetic order, or give one to a crystal that really has none."], "values": {"filled_shells": {"Cr 3d": {"electrons_per_atom": 4.8, "centre_eV": -2.17, "lower_mark_eV": -5.0, "upper_mark_eV": -1.0}, "Te 5s": {"electrons_per_atom": 1.8, "centre_eV": -10.97, "lower_mark_eV": -11.8, "upper_mark_eV": -7.6}, "Te 5p": {"electrons_per_atom": 4.3, "centre_eV": -2.46, "lower_mark_eV": -4.7, "upper_mark_eV": -1.0}, "Cl 3p": {"electrons_per_atom": 5.5, "centre_eV": -4.74, "lower_mark_eV": -5.8, "upper_mark_eV": -2.7}}, "shares_within_0.3_eV_of_the_valence_band_top_percent": {"Te 5p": 60, "Cr 3d": 31, "Cl 3p": 8, "the rest": 2}, "shares_within_0.3_eV_of_the_conduction_band_bottom_percent": {"Cr 3d": 55, "Te 5p": 32, "Cl 3p": 7, "the rest": 5}, "shares_of_the_highest_filled_state_percent": {"Te 5p": 59, "Cr 3d": 31, "Cl 3p": 9, "the rest": 1}, "shares_of_the_lowest_empty_state_percent": {"Cr 3d": 61, "Te 5p": 25, "Cl 3p": 8, "the rest": 6}}, "structure": {"cell": {"a": 3.694, "c": 12.424}, "sites": [["Cr", "1a", 0, 0, 0], ["Cr", "1b", "1/3", "2/3", 0.458], ["Te", "1a", 0, 0, 0.5865], ["Te", "1c", "2/3", "1/3", 0.8713], ["Cl", "1b", "1/3", "2/3", 0.1092], ["Cl", "1c", "2/3", "1/3", 0.3486]], "relaxed_in": "r²SCAN+rVV10", "starting_structure": "a calculated one from the Alexandria database"}, "ground_state": {"method": "r²SCAN+rVV10", "program": "our DFT code", "energy_above_hull_meV_per_atom": 14, "magnetic_order": "antiferromagnetic"}, "notes_on_the_results": {"notes": ["The remaining notes are on the crystal's structure and ground state.", "The crystal's relaxation began in space group Cm with 6 atoms in the primitive cell, and ended within 0.03 Å of the higher symmetry of space group P3m1."]}, "run_times": {"this_property": ["Our DFT code, r²SCAN+rVV10 single point with density of states (12 atoms, 243 k-points, 867-point k-mesh for the density of states, spin-polarised): 49 s on 16 vCPUs (AMD EPYC)."]}}